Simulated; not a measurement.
{"formula": "Zn2Si2As3P", "space_group": "C2", "property": "point defect", "of": {"defect": "P vacancy"}, "method": {"name": "DD-RSH-CAM supercell at one k-point, with the atoms held where r²SCAN left them after a search in PBEsol, and corrected for its size", "program": "VASP 6.6.1, with our DFT code for the band gap and the permittivities, and pydefect 0.10.1 for the correction", "known_error": "Seven anion vacancies' levels were 0.2 eV from measured ones on average."}, "notes": ["Charges from +3 to −3 were calculated, in a supercell of 48 atoms whose images lie 10.3 Å apart. There, at one mean-value k-point, away from Γ, VASP relaxed 21 defect structures with PBEsol, and then, with r²SCAN, the best at each charge that the defect held. A relaxation stops, often at its first step in the second functional, once it is predicted to gain under 4 meV more in the first or 8 meV in the second, and that gain is counted. One that runs out of steps may have up to 50 meV left. The size correction (after Kumagai and Oba) uses a static permittivity of 12.2 to 12.3 by axis.", "Only the nearest neighbours are listed, so longer bonds may be left out.", "The remaining notes are on the crystal's structure and ground state.", "The gap in r²SCAN is typically 20 to 30% too narrow, by our tests."], "caution": "Some of these results are doubtful; see the notes after them.", "values": {"host_band_gap_eV": 1.8, "stable_charges": [1, 0, -1], "transition_levels": [{"charges": "+1/0", "above_valence_band_eV": 0.74, "below_conduction_band_eV": 1.06}, {"charges": "0/-1", "above_valence_band_eV": 0.78, "below_conduction_band_eV": 1.02}]}, "structure": {"cell": {"a": 12.112, "b": 5.557, "c": 5.537, "beta": 116.85}, "sites": [["Zn", "4c", 0.1212, 0, 0.8621], ["Si", "4c", 0.1232, 0.514, 0.3786], ["As", "2a", 0, 0.2726, 0], ["As", "4c", 0.2499, 0.7599, 0.2611], ["P", "2b", 0, 0.74, 0.5]], "relaxed_in": "r²SCAN", "starting_structure": "a calculated one from the Materials Project"}, "ground_state": {"method": "r²SCAN", "program": "our DFT code", "energy_above_hull_meV_per_atom": 4, "magnetic_order": "none"}, "notes_on_the_results": {"notes": ["VASP then ran DD-RSH-CAM on five of the defect's structures and on the perfect cell, with the atoms held. Those are the states that were stable in r²SCAN or might become so, and the hybrid hasn't tested any other charge. The valence-band top is the perfect cell's highest level, moved by r²SCAN's step from its k-point to the true top, and the gap of 1.8 eV is DD-RSH-CAM's by our DFT code. DD-RSH-CAM's share of exact exchange falls from 100% at short range to 9% at long range, which is the inverse of the crystal's electronic permittivity, and is half way between at 0.4 Å.", "As the Fermi level rises through the gap, the defect's charge goes from +1 to 0, then −1. (+1/0) lies 0.74 eV above the valence-band top and 1.06 eV below the conduction-band bottom. (0/−1) lies 0.78 eV above the valence-band top and 1.02 eV below the conduction-band bottom.", "Counting from the valence-band top, the study from r²SCAN's energies, in HSE06's gap of 1.8 eV, has (+1/−1) at 0.78 eV; (−1/−2) at 1.45 eV. That puts (+1/−1) 1.01 eV and (−1/−2) 0.34 eV below HSE06's conduction-band bottom.", "At a charge of +1, its 2 nearest Si (at first 2.27 Å away) move about 0.2 Å inwards, and its 2 nearest Zn (at first 2.37 Å away) move about 0.35 Å outwards. At a charge of 0, with one unpaired electron and 61% of the atoms' spin on two Si and two As, its 2 nearest Si (at first 2.27 Å away) move about 0.25 Å inwards, and its 2 nearest Zn (at first 2.37 Å away) move about 0.3 Å outwards. At a charge of −1, one Zn atom nearby moves 1.4 Å towards the site, and then has 2 Si at 2.47 to 2.55 Å and 2 As at 2.79 to 2.92 Å.", "The charge 0 is stable by only 0.02 eV, which is within this method's error, so it may not be stable at all."]}, "run_times": {"this_property": ["Our DFT code, r²SCAN DFPT permittivity and Born charges with their ground state (8 atoms, 128 k-points, 9×9×9 k-mesh for the density and further k-points of its own for the field's response): 89 s on 16 vCPUs (AMD EPYC).", "Our DFT code, RPA@r²SCAN dielectric matrix at one q-point with its ground state (8 atoms, 4 k-points, 694 empty bands, 150 eV screening cutoff): 12 s on 16 vCPUs (AMD EPYC).", "Our DFT code, DD-RSH-CAM single point (8 atoms, 5×5×5 k-mesh): 1.8 min on 16 vCPUs (AMD EPYC).", "Our DFT code, DD-RSH-CAM's screened stand-in single point with band energies (8 atoms, 5×5×5 k-mesh, bands at 3 k-points): 2.4 min on 16 vCPUs (AMD EPYC).", "Our DFT code, r²SCAN single point (8 atoms, 60 k-points): 9 s on 4 vCPUs (AMD EPYC).", "Our DFT code, HSE06 single point with band energies (8 atoms, 5×5×5 k-mesh, bands at 3 k-points): 1.8 min on 16 vCPUs (AMD EPYC).", "Our DFT code, r²SCAN single point with band energies (8 atoms, 135 k-points, bands at 4 k-points): 13 s on 4 vCPUs (AMD EPYC).", "Our DFT code, r²SCAN DFPT Γ-point phonons, permittivity and Born charges with their ground state (8 atoms, 128 k-points, 9×9×9 k-mesh for the density and further k-points of its own for the field's response): 88 s on 16 vCPUs (AMD EPYC).", "pydefect, finite-size charge corrections, 26 runs: 1 to 3 s each on 4 vCPUs (Intel Xeon), summing to 53 s.", "Its runs, timed or not, include those on the perfect crystal, and the semilocal search for the defect's structures."]}}